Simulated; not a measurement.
{"formula": "Mg4CdS5", "space_group": "I-4m2", "property": "point defect", "of": {"defect": "Li on Cd's site"}, "method": {"name": "r²SCAN supercell at one k-point, searched from several starting structures in PBEsol, corrected for its size, and set against HSE06's band edges", "program": "VASP 6.6.1, with our DFT code for the band edges and the permittivity, and pydefect 0.10.1 for the correction", "known_error": "Twenty-four acceptors' levels were 0.26 eV from measured ones on average, and mostly too deep, and localised holes were up to 0.8 eV too deep; formation energies were 0.5 eV off for Schottky and Frenkel pairs, nearly all in halides, and a like calculation of neutral oxygen vacancies was 0.8 eV off."}, "notes": ["Charges from +3 to −1 were calculated, in a supercell of 90 atoms whose images lie 12.1 Å apart. There, at one mean-value k-point, away from Γ, VASP relaxed 17 defect structures with PBEsol, and then, with r²SCAN, the best at each charge that the defect held. A relaxation stops, often at its first step in the second functional, once it is predicted to gain under 4 meV more in the first or 8 meV in the second, and that gain is counted. One that runs out of steps may have up to 50 meV left. The size correction (after Kumagai and Oba) uses a static permittivity of 6.7 to 6.8 by axis.", "This Li has no valence electron left to give once the defect's charge is −1, so at +1 the further holes are on the host's atoms. Only the nearest neighbours are listed, so longer bonds may be left out. HSE06 often makes so wide a gap too narrow, by a few tenths of an eV or, in the widest, by over 2 eV, so levels may lie further from one edge or both than is given, and one just inside the true gap may be missed. The edges' error also passes into the formation energies of charged states, and of those with a shallow or localised carrier.", "The remaining notes are on the crystal's structure and ground state.", "The gap in r²SCAN is typically 20 to 30% too narrow, by our tests."], "caution": "Some of these results are doubtful; see the notes after them.", "structure": {"cell": {"a": 4.037, "c": 28.479}, "sites": [["Mg", "4e", 0, 0, 0.2009], ["Mg", "4e", 0, 0, 0.3974], ["Cd", "2a", 0, 0, 0], ["S", "2c", 0, 0.5, 0.25], ["S", "4f", 0, 0.5, 0.054], ["S", "4f", 0, 0.5, 0.6518]], "relaxed_in": "r²SCAN", "starting_structure": "a calculated one, made by putting other elements into a structure from the Materials Project or the Crystallography Open Database and relaxing it with the learned potential PET-OMat"}, "values": {"host_band_gap_eV": 3.74, "stable_charges": [1, 0, -1], "transition_levels": [{"charges": "+1/0", "above_valence_band_eV": null, "below_conduction_band_eV": null}, {"charges": "0/-1", "above_valence_band_eV": 1.03, "below_conduction_band_eV": 2.71, "kind": "hole localised at the defect"}], "formation_energy_with_fermi_level_at_valence_band_top_eV": {"+1": 0.81, "0": 1.11, "-1": 2.14}, "formation_energy_with_fermi_level_in_mid_gap_eV": 0.27, "growth_for_these_energies": {"favours_the_defect": "most", "chemical_potentials_from_elements_at_0_K_eV": {"Li": -2.27, "Cd": -1.62}, "in_equilibrium_with": ["the phases into which the crystal would decompose, in its place", "elemental S", "solid CdS from the Materials Project", "solid Li₂S from the Materials Project"]}, "unpaired_electrons": {"+1": 0, "0": 1, "-1": 0}, "capture_of_a_carrier": {"charge_before": 0, "captures": "electron", "zero_phonon_line_eV": 2.71, "relaxation_energy_eV": 0.8, "mean_phonon_energy_meV": 30, "huang_rhys_factor": 26.7, "classical_barrier_to_nonradiative_capture_eV": 1.15, "emission_peak_if_radiative_eV": 1.91, "emission_width_at_300_K_eV": 0.5}}, "ground_state": {"method": "r²SCAN", "program": "our DFT code", "energy_above_hull_meV_per_atom": 27, "magnetic_order": "none"}, "notes_on_the_results": {"notes": ["Aligned by the mean electrostatic potential, HSE06's valence-band top lies 0.43 eV below r²SCAN's, and its conduction-band bottom 0.06 eV above r²SCAN's, whose gap is 3.25 eV with the supercell's settings. Unless it is said below, a deep level stays put while those edges move, so its depth changes by that edge's shift.", "The level (+1/0) isn't settled, since if the localised hole comes out too deep, it comes out too near the valence band. The crossing (+1/−1) doesn't depend on that, and lies 0.66 eV above the valence-band top. At the level (0/−1) the hole is localised on a single S (one with 1 Cd, 1 Li and 2 Mg neighbours). Its energy is taken from the orbital that it empties, in the distorted cell with that orbital filled, since r²SCAN would spread it out, and moves with the valence-band top from r²SCAN to HSE06.", "At a charge of −1, it has 4 S at 2.46 Å, where Cd had 4 S at 2.54 Å. At a charge of +1, it has 4 S at 2.31 to 2.47 Å, where Cd had 4 S at 2.54 Å, and lies 0.4 Å off the site, and 2 S atoms have moved 1.0 Å off their sites, and two S have formed a bond of 2.13 Å. At a charge of 0 the defect has the localised hole. 76% of its orbital is on one S, with 7% on another S nearby. The first S's 2 bonds to Mg, of 2.41 Å, lengthen by 0.09 Å, its bond to Li, of 2.46 Å, lengthens by 0.68 Å, and its bond to Cd, of 2.50 Å, lengthens by 0.13 Å. The S moves 0.39 Å relative to those neighbours.", "These energies put the crystal 27 meV per atom above its competing phases of other formulas, which is within the functional's error, so it is taken as level with them, which narrows the chemical potentials' range or fixes them.", "At a charge of 0 the defect can capture an electron from the conduction-band bottom, which frees 2.71 eV. The atoms then move, by 3.9 amu^½ Å in mass-weighted distance, and give 0.80 eV to phonons, so the emission peaks at 1.91 eV. Of that relaxation, 0.15 eV is the correction for the cell's size, mostly for the ions' polarisation beyond it. The motion and its forces are only those within the cell. By the forces that set off that motion, the phonons' mean energy is 30 meV, and so the Huang–Rhys factor is 27. That makes the band 0.36 eV wide at half its height in the cold, and 0.50 eV at 300 K. The two states' parabolas cross 1.1 eV up, which is the classical barrier to capture without light. Any error in HSE06's gap passes into these energies. Stiff modes rule the phonons' mean energy, so the Huang–Rhys factor is a lower bound. In our tests in GaN, this method's emission peaks were 0.15 to 0.9 eV too low.", "These numbers aren't settled, and are only for information. Counted from the valence-band top, the runs put the level (+1/0) at 0.30 eV.", "With the Fermi level less than 1.60 eV below the conduction-band bottom its energy is below zero, so it would form until it had pushed the Fermi level back.", "The remaining notes are on the crystal's structure and ground state.", "Another structure of this formula, one from Alexandria in space group P3m1, lies 6 meV per atom below the crystal."]}, "run_times": {"this_property": ["Our DFT code, r²SCAN single point (10 atoms, 49 k-points): 7 s on 4 vCPUs (AMD EPYC).", "Our DFT code, HSE06 single point (10 atoms, 25 k-points): 17 s on 16 vCPUs (AMD EPYC).", "Our DFT code, r²SCAN single point with band energies (10 atoms, 81 k-points, bands at 4 k-points): 8 s on 4 vCPUs (AMD EPYC).", "Our DFT code, r²SCAN DFPT Γ-point phonons, permittivity and Born charges with their ground state (10 atoms, 49 k-points, further k-points of its own for the field's response): 24 s on 16 vCPUs (AMD EPYC).", "pydefect, finite-size charge corrections, 25 runs: 2 to 4 s each on 4 vCPUs (AMD EPYC), summing to 69 s.", "Its runs, timed or not, include those on the perfect crystal, and any on an element, but not those behind its hull of competing phases."]}}